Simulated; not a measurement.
{"formula": "In7Te10", "space_group": "R32", "property": "lattice thermal conductivity", "of": {"temperature_K": 300}, "method": {"name": "the phonons' Boltzmann equation with three-phonon, four-phonon and isotope scattering, and wave-like tunnelling between branches, on forces from r²SCAN+rVV10", "program": "The DFT code, phono3py 4.13 and FourPhonon 1.3, with our own scripts for the force constants", "known_error": "In our test of r²SCAN near 300 K on 44 crystals that are bonded in three dimensions, it lay typically 13% above single crystals' measured values and 50% above polycrystals', and one in ten was off by a factor of 2."}, "notes": ["The conductivity is a mean over directions, for the perfect lattice as it is at 0 K, whether or not that survives to this temperature.", "The force constants were fitted to the forces in 48 randomly displaced supercells, with Born charges found by perturbation theory with r²SCAN.", "The strongest bonds set the cubic forces' share, which says little of a loosely held atom.", "The carriers' medians are weighted by the heat that each mode carries, and that of the free path needn't be the product of the other two. These medians follow whichever modes still carry the heat, so more scattering can raise them.", "Branches are counted from the lowest at each wavevector.", "The phonons' mesh has 225 wavevectors, and a listed mode's share of the heat is that of all its equivalent wavevectors together. The modes nearest Γ also stand for the longer waves that the mesh misses, so their shares, and those of the lowest frequencies, depend on the mesh. The four-phonon rates are sampled at random, so the lifetime and share of a mode that is scattered mostly that way can be far off.", "Tunnelling between branches is in the conductivity, and is left out of the shares of the heat and of the medians.", "An element's sites are numbered in the order in which the structure lists them.", "Wavevectors q are in the reciprocal axes of the conventional cell.", "The values leave out spin–orbit coupling.", "The remaining notes are on the crystal's structure and ground state.", "The gap in r²SCAN+rVV10 is typically 20 to 30% too narrow, by our tests.", "With spin–orbit coupling a gap in r²SCAN+rVV10 is usually too narrow, so it needn't be nearer the real one than the gap without."], "caution": "The crystal's structure or ground state is in some doubt; see the notes after the results.", "values": {"conductivity_W_per_m_K": 0.57, "conductivity_by_axis_W_per_m_K": {"a": 0.49, "b": 0.49, "c": 0.74}, "isotopically_pure_conductivity_W_per_m_K": 0.57, "conductivity_in_100_nm_grains_W_per_m_K": 0.36, "conductivity_by_axis_within_one_100_nm_grain_W_per_m_K": {"a": 0.29, "b": 0.29, "c": 0.5}, "frequency_below_which_heat_is_carried_in_100_nm_grains_cm-1": {"50%": 17, "90%": 51}, "percent_of_heat_by_the_lowest_three_branches_in_100_nm_grains": 74, "lattice_thermal_diffusivity_mm2_per_s": 0.52, "isochoric_heat_capacity_MJ_per_m3_K": 1.11, "heat_carriers": {"median_free_path_nm": 82, "median_speed_km_per_s": 1.4, "median_lifetime_ps": 43, "percent_of_heat_capacity_that_carries_half_the_heat": 0.21}, "frequency_below_which_heat_is_carried_cm-1": {"50%": 12, "90%": 38}, "percent_of_heat_by_frequency_cm-1": {"0 to 10": 24, "10 to 20": 58, "20 to 30": 5, "30 to 40": 4, "40 to 50": 3, "50 to 60": 2, "over 60": 3}, "percent_of_heat_by_branch": {"1": 31, "2": 35, "3": 19, "4": 2, "5": 0, "6": 0, "7 to 102": 13}, "modes_that_carry_the_most_heat": [{"branch": 2, "at": "q = (1/5, 0, 0)", "equivalent_wavevectors": 6, "frequency_cm-1": 8, "speed_km_per_s": 1.4, "lifetime_ps": 150, "percent_of_heat": 9.3}, {"branch": 1, "at": "q = (1/5, 0, 0)", "equivalent_wavevectors": 6, "frequency_cm-1": 7, "speed_km_per_s": 1.4, "lifetime_ps": 160, "percent_of_heat": 8.8}, {"branch": 3, "at": "q = (1/5, 0, 0)", "equivalent_wavevectors": 6, "frequency_cm-1": 12, "speed_km_per_s": 2.2, "lifetime_ps": 43, "percent_of_heat": 6.4}, {"branch": 1, "at": "q = (0, 1/5, 1/3)", "equivalent_wavevectors": 6, "frequency_cm-1": 10, "speed_km_per_s": 1.3, "lifetime_ps": 89, "percent_of_heat": 4.8}, {"branch": 1, "at": "q = (1/5, 0, 1/3)", "equivalent_wavevectors": 6, "frequency_cm-1": 11, "speed_km_per_s": 1.4, "lifetime_ps": 73, "percent_of_heat": 4.4}, {"branch": 2, "at": "q = (0, 1/5, 1/3)", "equivalent_wavevectors": 6, "frequency_cm-1": 11, "speed_km_per_s": 1.4, "lifetime_ps": 75, "percent_of_heat": 4.3}, {"branch": 3, "at": "q = (0, 0, 1/3)", "equivalent_wavevectors": 2, "frequency_cm-1": 16, "speed_km_per_s": 2.6, "lifetime_ps": 40, "percent_of_heat": 3.5}, {"branch": 2, "at": "q = (1/5, 0, 1/3)", "equivalent_wavevectors": 6, "frequency_cm-1": 12, "speed_km_per_s": 1.4, "lifetime_ps": 60, "percent_of_heat": 3.4}], "heat_capacity_weighted_anharmonic_linewidth_percent_of_frequency": 2.3, "that_linewidth_without_four_phonon_scattering_percent": 1.2, "cubic_forces_at_classical_thermal_displacements_percent_of_harmonic": 20, "four_phonon_percent_of_heat_carrying_phonons_scattering": 24, "tunnelling_percent_of_conductivity": 16}, "structure": {"cell": {"a": 14.998, "c": 19.016}, "sites": [["In", "6c", 0, 0, 0.073], ["In", "18f", -0.001, 0.5789, 0.2512], ["In", "18f", 0.0833, 0.8884, 0.2699], ["Te", "6c", 0, 0, 0.3362], ["Te", "9d", 0.402, 0, 0], ["Te", "9e", 0.8366, 0, 0.5], ["Te", "18f", 0.0297, 0.5642, 0.398], ["Te", "18f", 0.0444, 0.1933, 0.1299]], "relaxed_in": "r²SCAN+rVV10", "starting_structure": "a measured one from the Crystallography Open Database"}, "ground_state": {"method": "r²SCAN+rVV10", "program": "dft", "energy_above_hull_meV_per_atom": 0, "magnetic_order": "none"}, "notes_on_the_results": {"notes": ["The conductivity would be 40% higher without four-phonon scattering, and unchanged in the relaxation-time approximation.", "Our own correction for the longest sound waves, which phono3py's mesh samples poorly, gives 19% of the conductivity.", "The grains' walls are taken to scatter every phonon. The conductivity in grains includes 0.09 W/(m K) of tunnelling, which was calculated again with the walls' scattering added to the modes' widths. The values by axis within one grain include tunnelling.", "Tunnelling isn't calculated again for the mean values without four-phonon scattering and with one isotope of each element, but is held at 0.09 W/(m K).", "By the fitted force constants, the lowest optical mode at Γ is 25 cm⁻¹, with 94% of its kinetic energy on Te (52% on Te2 and 38% on Te3); and the lowest mode of the waves that double the cell, at q = (0, 1/2, 1), is 19 cm⁻¹, with 72% of its kinetic energy on Te (26% on Te2 and 19% on Te5) and 28% on In (10% on In1 and 10% on In2). Under 40 cm⁻¹ the fit can be off by tens of cm⁻¹, and can hide a weak instability. A mode can be low because its atoms are heavy, so these shares needn't show which atom is held most loosely.", "A separate calculation of its harmonic spectrum, by frozen waves, found no imaginary mode at its own wavevectors.", "The remaining notes are on the crystal's structure and ground state.", "The ground state's band edges weren't searched for again with spin–orbit coupling, so its gap with that may be too wide."]}, "run_times": {"this_property": ["Drawing of randomly displaced supercells: 3 s on 4 vCPUs (AMD EPYC).", "r²SCAN+rVV10 single point, 17 runs: from 4 s (136 atoms, 2 k-points) to 5 s (170 atoms, 4 k-points) on one H100 GPU, summing to 71 s.", "r²SCAN+rVV10 single point, 25 runs: from 47 s (136 atoms, 2 k-points) to 2.5 min (170 atoms, 4 k-points) on 16 vCPUs, summing to 33 min.", "r²SCAN+rVV10 single point, 10 runs (102 atoms, 4 k-points): 2.4 to 6.8 min each on 4 vCPUs (Intel Xeon), summing to 38 min.", "r²SCAN DFPT permittivity and Born charges with their ground state (34 atoms, 3×3×3 k-mesh, further k-points of its own for the field's response): 5.3 min on 16 vCPUs (AMD EPYC).", "phono3py and FourPhonon, phonon Boltzmann transport with three-phonon scattering and randomly sampled four-phonon processes, after a fit of force constants to given forces (34 atoms, 225 three-phonon q-points): 6.8 min on 16 vCPUs (AMD EPYC).", "Together these used 15 vCPU-hours and 71 s of an H100."]}}